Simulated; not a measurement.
{"formula": "CeCoC2", "space_group": "Cc", "property": "magnetic moments under pressure", "method": {"name": "r²SCAN, from cells of slightly less and more volume with the shape and atoms relaxed, at 0 K", "program": "dft", "known_error": "In our tests of r²SCAN on three strongly magnetic metals, the net moment's fall with pressure was within 12% of the measured one in two of them, but three times too small in YFe₂, and in 29 crystals whose d ln m/d ln V was 1 or more, another meta-GGA found no magnetic order in half, and typically differed by a factor of two in the rest."}, "notes": ["The remaining notes are on the crystal's structure and ground state.", "r²SCAN leaves the 4f electron of trivalent Ce at the Fermi level, which can make an insulator a metal. A partly filled 4f shell has several states in r²SCAN, and a calculation can end in one that is up to 0.1 eV per atom above the lowest.", "r²SCAN can give a metal moments that are too large, or that the real one lacks, and can choose the wrong order."], "caution": "The crystal's structure or ground state is in some doubt; see the notes after the results.", "values": {"log_moment_slope_with_log_volume": 2.64, "hydrostatic_bulk_modulus_GPa": 148}, "structure": {"cell": {"a": 5.321, "b": 5.326, "c": 7.349, "beta": 101.09}, "sites": [["Ce", "4a", 0, 0.067, 0], ["Co", "4a", 0.0552, 0.4302, 0.6947], ["C", "4a", 0.327, 0.1817, 0.7732], ["C", "4a", 0.4811, 0.0758, 0.9266]], "relaxed_in": "r²SCAN", "starting_structure": "a calculated one from the Materials Project"}, "ground_state": {"method": "r²SCAN", "program": "dft", "energy_above_hull_meV_per_atom": 0, "magnetic_order": "antiferromagnetic", "kind_of_order_is_decided_in_this_method": false}, "notes_on_the_results": {"notes": ["With 2% less and more volume (steps of 0.02 in ln V), and the shape and atoms relaxed, in the same magnetic order, the pressure changes by +3.09 and −2.82 GPa, which is a bulk modulus of 148 GPa. Each 1% of volume changes a by 0.40%, b by 0.40% and c by 0.23%, and the angles too.", "The integral of the spin density's size, which is 0.21 μB per atom, changes by −5.64% when squeezed and by +4.93% when stretched, so d ln m/d ln V is 2.64.", "The remaining notes are on the crystal's structure and ground state.", "The magnetic order is undecided, since the lowest states are too close to rank with confidence."]}, "run_times": {"this_property": ["r²SCAN relaxation in a fixed cell, with its SCF unconverged, 9 runs (16 atoms, 468 k-points, spin-polarised): 11 to 15 min each on 16 vCPUs (AMD EPYC), summing to 1.9 h.", "r²SCAN relaxation in a fixed cell, 9 runs (16 atoms, 468 k-points, spin-polarised): from 29 min (2 steps) to 2.3 h (6 steps) on 32 vCPUs (AMD EPYC), summing to 13 h.", "Together these used 433 vCPU-hours."]}}